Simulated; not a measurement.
{"formula": "Cr2RhIr", "space_group": "Pmm2", "property": "electric field gradients and quadrupole couplings", "method": {"name": "r²SCAN", "program": "dft", "known_error": "These runs use the DFT code's usual PAW data, as the ground state did."}, "notes": ["The gradients are for atoms at rest. Vzz is the tensor's principal value of largest size. A coupling is the size of eQVzz/h, for the isotope's tabulated quadrupole moment Q (Stone, IAEA, INDC(NDS)-0833, 2021). A site's number counts its element's sites in the structure's order.", "Spin–orbit coupling is left out, which can move the gradients at and beside Ir. In our tests it moved some heavy elements' by next to nothing, and Bi's in Bi₂Se₃ by over half.", "The gradients are those of the magnetic state, whose order, uneven filling of the orbitals or slight distortion can give a site a gradient or an asymmetry that the structure's symmetry forbids. Where it makes a site's atoms differ, the largest is given. An NQR line leaves out the hyperfine field of that order, which would split it.", "The remaining notes are on the crystal's structure and ground state.", "A non-collinear magnetic order, of which none was calculated, may be lower.", "r²SCAN can give a metal moments that are too large, or that the real one lacks, and can choose the wrong order.", "r²SCAN's large moments on Cr made several metals' volumes over 5% too large in our tests."], "caution": "Some of these results are doubtful; see the notes after them.", "structure": {"cell": {"a": 2.732, "b": 4.289, "c": 4.594}, "sites": [["Cr", "1a", 0, 0, 0], ["Cr", "1b", 0, 0.5, 0.3528], ["Rh", "1c", 0.5, 0, 0.4903], ["Ir", "1d", 0.5, 0.5, 0.8592]], "relaxed_in": "r²SCAN", "starting_structure": "a calculated one from the Alexandria database"}, "values": {"sites": {"Cr1": {"Vzz_1e21_V_per_m2": 2.77, "asymmetry": 0.1, "isotope": "53Cr", "quadrupole_coupling_size_MHz": 10.0, "highest_NQR_line_MHz": 5.02}, "Cr2": {"Vzz_1e21_V_per_m2": 2.1, "asymmetry": 0.05, "isotope": "53Cr", "quadrupole_coupling_size_MHz": 7.61, "highest_NQR_line_MHz": 3.81}, "Rh": {"Vzz_1e21_V_per_m2": -1.97, "asymmetry": 0.37}, "Ir": {"Vzz_1e21_V_per_m2": -12.3, "asymmetry": 0.09, "Vzz_axis": "along a (towards a neighbouring Ir)", "isotope": "191Ir", "quadrupole_coupling_size_MHz": 242, "highest_NQR_line_MHz": 121}}}, "ground_state": {"method": "r²SCAN", "program": "dft", "energy_above_hull_meV_per_atom": 0, "magnetic_order": "antiferromagnetic"}, "notes_on_the_results": {"notes": ["By Löwdin's projections in the DFT code, Ir's d orbitals hold 7.98 electrons, and dxy + dx²−y² − (dxz + dyz)/2 − dz² is +0.01, with z along the axis of Vzz. These counts move charge from anions to cations, so they compare only between sites with like neighbours, and to about 0.03 electron. A positive imbalance makes Vzz more positive, but uneven p orbitals, which aren't counted, often outweigh it.", "The gradient at Ir is less sure than the known error says.", "At Cr1, Cr2 and Rh, a coarser mesh of k-points may change the gradient by up to a quarter, or by 0.04 × 10²¹ V/m² where it is small.", "The remaining notes are on the crystal's structure and ground state.", "In its magnetic order, a distortion strains the crystal by up to 0.3% and shifts atoms by up to 0.02 Å, which is averaged out in the structure that is given."]}, "run_times": {"this_property": ["r²SCAN single point with electric field gradients (8 atoms, 3,600 k-points, spin-polarised): 5.2 min on 16 vCPUs (Intel Xeon).", "r²SCAN single point with electric field gradients on a coarser k-mesh as a check (8 atoms, 1,792 k-points, spin-polarised): 2.8 min on 16 vCPUs (Intel Xeon).", "r²SCAN single point (8 atoms, 810 k-points, spin-polarised): 39 s on 16 vCPUs (AMD EPYC).", "Together these used 2.3 vCPU-hours."]}}